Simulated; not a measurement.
{"material": "amorphous SiO₂/largely crystalline HfO₂ with an oxide layer of 50% Ca and 50% Y", "family": "dipole layers between amorphous silica and largely crystalline hafnia", "design": {"dopant": "Ca", "codopant": "Y", "share": 50}, "added_cations_1e14_per_cm2": {"Ca": 3.63, "Y": 3.63}, "method": "Learned potentials made this structure. NEP89 quenched the two films, and PET-MAD relaxed them, and then, with every mass set to 25 u, melted the middle of the stack at 5000 K, held it at 3200 K for 4.5 ps, cooled it to 1400 K in 9 ps and then to 100 K, and relaxed it. r²SCAN at 500 eV (PAW, Γ point, dipole correction) then relaxed it for up to 12 steps, towards 0.12 eV/Å. Atoms tagged 0 stayed where the potentials put them, and those tagged 2 moved as one body. The undoped stacks' and crystalline oxides' values were calculated beforehand in the DFT code, with the same PAW files. A threshold shift is the vacuum step of a blank, which is the same stack with a layer of HfO₂, less this stack's.", "check_against_measurements": "This method missed its check: for six elements, differences between mean shifts were 0.32 V off, where 0.25 was allowed and predicting no change gives 0.44. That supports a large change's direction, and not its size. The other quantities are unchecked. No measured shift was compared for Ca. Measured with Y alone, in other stacks: −0.14 V for 0.1 nm of its oxide, and −0.22 V for 0.7 nm (Zheng et al., IEEE Transactions on Electron Devices, 2022).", "limits": "There is no silicon channel, gate metal or fixed charge, and the layer was put at the interface by hand. The potentials have no explicit long-range electrostatics. PET-MAD's energies favour large dipoles more than r²SCAN's do, so it probably exaggerates differences between layers. The slab's free faces can set its gap. The melt's height is fixed by an assumed volume for each oxide, which the added thickness mostly repeats.", "note": "This is one small glass. Its step scatters from glass to glass by 0.6 to 1.2 V, depending on the layer, so only the mean of many is a prediction. A state's shares are as the DFT code divides it among the atoms, and another division would give other shares.", "zero_of_the_shifts": "The blank only adds HfO₂ to HfO₂, which should shift nothing, yet its vacuum step lies 0.26 ± 0.05 V from that of the stack with no layer, for an unknown cause. So the zero of these shifts is unsure by about that much, and those from the blank were mostly more negative than the measured ones.", "threshold_shift_of_all_cells_V": {"mean": -0.735, "standard_error": 0.08, "cells": 128, "mean_from_the_stack_with_no_layer": -0.47}, "r2SCAN": {"vacuum_step_hafnia_less_silica_eV": -0.939, "slab_gap_eV": 4.578, "highest_filled_state_shares": {"O": 0.95, "Si": 0.0, "Hf": 0.05, "Ca": 0.0, "Y": 0.0}, "lowest_empty_state_shares": {"O": 0.48, "Si": 0.03, "Hf": 0.44, "Ca": 0.03, "Y": 0.03}, "threshold_shift_V": -0.678, "largest_force_left_eV_per_angstrom": 0.094, "dopants": {"Ca": {"effective_coordination_number": 4.8, "oxygen_bond_angstrom": 2.356, "share_of_its_oxygens_on_Si": 0.89, "share_of_its_oxygens_on_Hf": 0.17}, "Y": {"effective_coordination_number": 5.37, "oxygen_bond_angstrom": 2.249, "share_of_its_oxygens_on_Si": 0.48, "share_of_its_oxygens_on_Hf": 0.62}}, "Si_O_Si_bridges": 39, "oxygens_on_one_Si": 17, "O_O_bonds": 0}, "structure_from_the_learned_potentials": {"cell_angstrom": [10.5, 10.5, 29.0], "elements": "O O O O Si O Si O O O O O Si O O Si Si Si O Si Si O O O Si O Si O O Si O O O Si O O O O O Si Si O O Si O O O O O Si Si O O O O O O Si Si O Si O O O Si Si O O Si O O Si O O Hf Hf O O O O O O O O O Hf Hf O Hf O Hf Hf Hf Hf O O Hf O Hf O O O O O O O O Hf Hf O Hf Hf Hf O O O Hf O O O O O O Hf O Hf O O O O O O Hf Hf O O O Hf O O O O Hf Hf Ca O O O O O O Ca Y O O Y Ca Ca O O Y Y", "tags": "101100001101111010111001000011101101111100010001011101000000111001010010112112121122211212111222212212111212222211222221211211111212212111122212111111111111111111", "positions_angstrom": [[4.469, 6.891, 13.955], [8.443, 6.073, 7.886], [5.794, 3.679, 11.857], [3.911, 0.239, 14.439], [9.724, 2.888, 8.367], [2.887, 0.908, 8.072], [4.263, 3.494, 7.04], [10.034, 6.24, 5.876], [0.842, 8.993, 10.215], [2.323, 2.198, 10.499], [4.219, 4.968, 6.373], [9.252, 5.959, 10.72], [3.437, 1.848, 9.346], [2.572, 6.821, 10.7], [0.686, 4.14, 11.558], [7.697, 0.242, 5.897], [1.344, 2.634, 11.78], [8.454, 5.959, 6.253], [7.343, 1.788, 10.944], [3.73, 5.749, 14.872], [9.297, 6.411, 14.616], [3.634, 6.554, 8.234], [2.22, 6.694, 6.07], [4.546, 5.681, 16.279], [1.938, 1.7, 6.985], [7.77, 4.581, 5.663], [6.352, 8.117, 6.157], [4.83, 7.526, 6.012], [7.435, 4.326, 9.715], [6.06, 0.589, 10.752], [8.569, 3.75, 11.954], [3.028, 2.708, 6.284], [8.915, 8.805, 9.052], [8.718, 5.299, 9.305], [8.655, 2.882, 7.18], [9.366, 1.786, 9.515], [3.179, 9.208, 16.354], [3.539, 8.802, 9.807], [2.41, 9.007, 12.318], [9.158, 1.191, 11.008], [7.491, 9.409, 8.54], [9.236, 10.458, 5.454], [0.541, 7.594, 7.971], [2.277, 8.46, 10.824], [6.641, 9.567, 5.425], [3.904, 3.24, 8.632], [10.012, 4.357, 9.002], [6.668, 9.937, 9.82], [6.643, 8.289, 7.74], [3.928, 7.175, 9.693], [7.18, 3.504, 11.126], [2.122, 2.515, 13.157], [7.672, 0.173, 7.531], [7.703, 6.462, 14.542], [0.144, 10.117, 7.738], [0.609, 8.67, 5.57], [5.844, 3.1, 6.869], [0.024, 8.908, 8.819], [0.727, 7.261, 6.37], [7.322, 1.73, 5.345], [9.769, 4.885, 11.892], [0.014, 1.654, 11.832], [5.191, 6.693, 10.491], [1.306, 0.767, 5.813], [0.179, 10.134, 6.108], [2.71, 0.108, 15.542], [0.671, 2.4, 7.786], [9.916, 5.556, 13.335], [3.73, 6.478, 6.637], [7.495, 7.1, 5.611], [4.801, 1.268, 9.992], [7.357, 3.101, 6.251], [5.028, 5.553, 19.931], [4.902, 1.848, 19.971], [7.366, 7.24, 23.227], [1.121, 3.808, 19.483], [2.206, 8.883, 19.85], [8.514, 1.99, 23.655], [7.514, 9.069, 19.676], [8.84, 3.742, 21.842], [6.064, 9.06, 15.056], [10.173, 8.971, 20.022], [3.263, 5.487, 23.652], [0.866, 3.738, 21.649], [0.827, 8.99, 23.608], [1.102, 0.265, 19.588], [9.076, 5.438, 17.995], [8.515, 8.988, 23.655], [6.48, 3.795, 19.461], [6.114, 3.742, 21.642], [3.639, 8.939, 18.386], [3.601, 2.068, 18.229], [1.14, 7.194, 19.548], [7.366, 3.74, 23.228], [3.269, 8.994, 23.651], [6.073, 8.992, 23.596], [4.705, 8.992, 22.122], [7.802, 3.884, 17.826], [9.957, 8.991, 22.133], [3.268, 1.991, 23.651], [10.216, 5.554, 19.836], [3.585, 3.74, 21.834], [6.319, 1.797, 15.128], [2.557, 7.188, 17.941], [10.446, 7.541, 17.878], [3.59, 7.241, 21.842], [2.22, 2.132, 19.71], [4.705, 1.992, 22.121], [7.369, 0.239, 23.228], [0.824, 1.992, 23.61], [9.957, 1.992, 22.134], [2.119, 3.739, 23.232], [6.209, 0.228, 16.104], [1.281, 10.067, 15.004], [8.838, 7.244, 21.837], [6.069, 5.491, 23.599], [2.119, 7.24, 23.232], [6.116, 7.239, 21.64], [0.868, 7.243, 21.648], [4.974, 9.085, 19.983], [3.589, 0.243, 21.835], [2.3, 5.48, 19.758], [10.322, 0.098, 18.002], [2.124, 0.24, 23.233], [10.238, 1.979, 19.977], [6.285, 0.301, 19.537], [10.387, 3.78, 17.9], [7.447, 1.948, 19.586], [5.015, 3.676, 18.131], [0.821, 5.495, 23.6], [2.546, 3.858, 17.797], [8.511, 5.493, 23.651], [4.702, 5.49, 22.124], [3.813, 5.451, 18.261], [6.073, 1.993, 23.595], [7.738, 0.059, 17.467], [7.562, 5.578, 19.609], [6.47, 7.269, 19.532], [5.093, 0.344, 17.807], [8.842, 0.24, 21.842], [0.867, 0.24, 21.652], [6.116, 0.24, 21.642], [9.031, 9.018, 18.324], [9.953, 5.494, 22.127], [1.85, 3.55, 15.239], [9.72, 5.688, 16.029], [5.158, 7.417, 18.021], [8.938, 10.262, 11.587], [5.592, 0.155, 12.202], [10.075, 7.858, 14.544], [2.783, 1.607, 16.246], [0.162, 9.65, 13.032], [1.256, 7.844, 16.003], [2.679, 0.215, 18.368], [3.82, 4.332, 14.112], [6.273, 7.096, 15.931], [4.753, 2.246, 13.566], [4.321, 5.368, 12.019], [7.829, 7.317, 17.701], [2.169, 6.025, 15.199], [4.57, 9.073, 13.29], [9.039, 2.012, 18.106]]}, "structure_after_r2SCAN": {"cell_angstrom": [10.5, 10.5, 29.0], "elements": "O O O O Si O Si O O O O O Si O O Si Si Si O Si Si O O O Si O Si O O Si O O O Si O O O O O Si Si O O Si O O O O O Si Si O O O O O O Si Si O Si O O O Si Si O O Si O O Si O O Hf Hf O O O O O O O O O Hf Hf O Hf O Hf Hf Hf Hf O O Hf O Hf O O O O O O O O Hf Hf O Hf Hf Hf O O O Hf O O O O O O Hf O Hf O O O O O O Hf Hf O O O Hf O O O O Hf Hf Ca O O O O O O Ca Y O O Y Ca Ca O O Y Y", "tags": "101100001101111010111001000011101101111100010001011101000000111001010010112112121122211212111222212212111212222211222221211211111212212111122212111111111111111111", "positions_angstrom": [[4.462, 7.145, 13.768], [8.443, 6.073, 7.886], [5.782, 3.795, 11.785], [3.917, 0.551, 14.362], [9.724, 2.888, 8.367], [2.887, 0.908, 8.072], [4.263, 3.494, 7.04], [10.034, 6.24, 5.876], [0.828, 9.003, 10.216], [2.285, 2.205, 10.465], [4.219, 4.968, 6.373], [9.236, 6.012, 10.677], [3.419, 1.858, 9.335], [2.692, 6.937, 10.71], [0.645, 4.188, 11.502], [7.697, 0.242, 5.897], [1.309, 2.692, 11.726], [8.454, 5.959, 6.253], [7.334, 1.868, 10.887], [3.603, 6.066, 14.658], [9.198, 6.669, 14.388], [3.634, 6.554, 8.234], [2.22, 6.694, 6.07], [4.398, 6.002, 16.067], [1.938, 1.7, 6.985], [7.77, 4.581, 5.663], [6.352, 8.117, 6.157], [4.83, 7.526, 6.012], [7.428, 4.362, 9.67], [6.073, 0.654, 10.708], [8.55, 3.809, 11.923], [3.028, 2.708, 6.284], [8.913, 8.801, 9.05], [8.725, 5.314, 9.284], [8.655, 2.882, 7.18], [9.348, 1.78, 9.474], [2.998, 9.55, 16.116], [3.496, 8.91, 9.667], [2.442, 9.194, 12.222], [9.102, 1.259, 10.973], [7.491, 9.409, 8.54], [9.236, 10.458, 5.454], [0.541, 7.594, 7.971], [2.314, 8.558, 10.77], [6.641, 9.567, 5.425], [3.904, 3.24, 8.632], [10.012, 4.357, 9.002], [6.652, 9.979, 9.791], [6.643, 8.289, 7.74], [3.978, 7.308, 9.614], [7.17, 3.566, 11.084], [2.091, 2.62, 13.096], [7.672, 0.173, 7.531], [7.609, 6.733, 14.242], [0.144, 10.117, 7.738], [0.609, 8.67, 5.57], [5.844, 3.1, 6.869], [0.024, 8.908, 8.819], [0.727, 7.261, 6.37], [7.322, 1.73, 5.345], [9.747, 4.948, 11.846], [-0.028, 1.708, 11.787], [5.306, 6.928, 10.348], [1.306, 0.767, 5.813], [0.179, 10.134, 6.108], [2.572, 0.463, 15.311], [0.671, 2.4, 7.786], [9.891, 5.634, 13.279], [3.73, 6.478, 6.637], [7.495, 7.1, 5.611], [4.79, 1.3, 9.972], [7.357, 3.101, 6.251], [4.81, 5.972, 19.658], [4.69, 2.244, 19.7], [7.14, 7.659, 22.947], [0.895, 4.186, 19.211], [1.998, 9.28, 19.587], [8.288, 2.41, 23.375], [7.307, 9.472, 19.414], [8.614, 4.161, 21.562], [6.011, 9.317, 14.901], [9.962, 9.397, 19.748], [3.038, 5.906, 23.373], [0.64, 4.157, 21.37], [0.601, 9.409, 23.328], [0.88, 0.67, 19.31], [8.863, 5.821, 17.782], [8.289, 9.408, 23.376], [6.263, 4.195, 19.204], [5.888, 4.162, 21.363], [3.442, 9.328, 18.141], [3.395, 2.45, 17.973], [0.939, 7.598, 19.28], [7.14, 4.16, 22.949], [3.044, 9.413, 23.372], [5.847, 9.411, 23.317], [4.48, 9.412, 21.842], [7.562, 4.313, 17.551], [9.731, 9.41, 21.853], [3.043, 2.41, 23.371], [10.002, 5.965, 19.563], [3.359, 4.16, 21.554], [6.229, 2.142, 14.919], [2.369, 7.564, 17.691], [10.274, 7.999, 17.608], [3.364, 7.66, 21.562], [2.013, 2.53, 19.443], [4.479, 2.412, 21.842], [7.143, 0.658, 22.949], [0.599, 2.411, 23.33], [9.731, 2.411, 21.854], [1.893, 4.158, 22.952], [5.993, 0.562, 15.849], [1.17, 10.415, 14.722], [8.612, 7.663, 21.557], [5.843, 5.91, 23.319], [1.893, 7.66, 22.953], [5.89, 7.658, 21.361], [0.642, 7.662, 21.368], [4.77, 9.491, 19.714], [3.363, 0.662, 21.555], [2.075, 5.86, 19.491], [10.107, 0.514, 17.721], [1.898, 0.659, 22.954], [10.022, 2.396, 19.688], [6.08, 0.702, 19.27], [10.161, 4.155, 17.63], [7.232, 2.355, 19.295], [4.796, 4.059, 17.888], [0.595, 5.914, 23.321], [2.328, 4.24, 17.504], [8.285, 5.912, 23.372], [4.477, 5.909, 21.844], [3.59, 5.828, 18.015], [5.847, 2.412, 23.316], [7.514, 0.438, 17.218], [7.345, 5.973, 19.378], [6.264, 7.674, 19.269], [4.876, 0.737, 17.55], [8.616, 0.66, 21.563], [0.642, 0.659, 21.373], [5.891, 0.659, 21.362], [8.826, 9.431, 18.063], [9.727, 5.913, 21.848], [1.673, 3.914, 15.034], [9.58, 6.083, 15.858], [4.981, 7.831, 17.738], [8.851, 10.326, 11.509], [5.631, 0.286, 12.169], [10.003, 8.086, 14.218], [2.608, 1.97, 15.985], [0.124, 9.802, 12.812], [1.104, 8.189, 15.772], [2.455, 0.601, 18.098], [3.676, 4.648, 13.9], [6.188, 7.349, 15.706], [4.596, 2.55, 13.442], [4.537, 5.637, 11.935], [7.661, 7.683, 17.467], [2.054, 6.399, 14.943], [4.516, 9.318, 13.231], [8.804, 2.406, 17.803]]}, "run_times": ["melt and quench of 2 cells with the learned potential PET-MAD, 64 runs (162 atoms): 2,284 to 5,014 s each on 4 vCPUs (AMD EPYC, Intel Xeon).", "r²SCAN relaxation, 128 runs (162 atoms): 101 to 951 s each on 16 vCPUs (AMD EPYC, Intel Xeon).", "HSE06 single point, 4 runs (162 atoms): 421 to 576 s each on 16 vCPUs (AMD EPYC)."]}